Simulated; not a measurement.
{"series": "A molecule breaks one of a surface atom's bonds (the etchant: HBr; the proton's relay: none; the surface: Ge(100)-(2×1), with one OH and one H on each dimer, and every OH on the same side of the row; the site: 2; the atom's end groups: (OH); the atom's bonds to the solid: 3; the kind of bond: one to the solid)", "what_changes": "the bond", "about": "These values are gathered from the members' own records, and the series may have further members that aren't given here. A pair of members is compared in the methods that have both. The methods disagree on it if two put it in opposite orders, each by more than any stated margin, and it's otherwise too close to tell if one is within that margin. Signs are counted likewise. A percentage is null where the mean size is within the margin. Agreement between methods doesn't show that they're right.", "quantities": [{"quantity": "the reaction energy, in eV", "methods_and_checks": [{"for": ["to *Ge (a back bond)"], "about": "Plane-wave PAW DFT on slabs in VASP 6.6.1, with no zero-point terms. A learned potential proposed the structures, r²SCAN+rVV10 converged them, and any other method is a single point on those. Where 17 saddles from the same search were set against experiments, mostly for small molecules on silicon and metals, r²SCAN+rVV10's energy from the gas was off by 0.38 eV on average (70% of their mean size), and too low in 16. Against seven measured activation energies of eliminations from silanes, halodisilanes and germanes in the gas, r²SCAN+rVV10 with zero-point terms was off by 0.18 eV on average (8%), and missed our mark on the changes between like reactions (0.28 eV off, or about 100% of their mean size). On those molecules ωB97M-V (7%) and CCSD(T) (5%) met our marks. The highest step of one atom's removal didn't predict the measured activation energies of eight whole etches of Si and SiO₂, and missed our mark. Three of those, all by halogens or their atoms, had a stage for which no path to a stable product was found, and the other five were off by 0.8 eV on average (about 80%). These checks, and any counts of repeated searches, are from calculations in our DFT code, another code. The quickest 26 of 28 steps that were searched afresh in both codes had the same sort of outcome, though in one a search found only a part of the path. Their r²SCAN+rVV10 barriers and other energies differed by a mean 0.018 eV (under 2%), and by at most 0.05 eV but for two reaction energies (0.13 and 0.28 eV), whose searches probably found different products. The other 2 weren't compared. RPBE has no dispersion term, so can put a state that dispersion binds, as it does a large adsorbed molecule, far too high. The methods' agreement is therefore also counted without it."}, {"for": ["to *GeH (a dimer bond)"], "about": "Plane-wave PAW DFT on slabs in VASP 6.6.1, with no zero-point terms. A learned potential proposed the structures, r²SCAN+rVV10 converged them, and any other method is a single point on those. Where 17 saddles from the same search were set against experiments, mostly for small molecules on silicon and metals, r²SCAN+rVV10's energy from the gas was off by 0.38 eV on average (70% of their mean size), and too low in 16. Against seven measured activation energies of eliminations from silanes, halodisilanes and germanes in the gas, r²SCAN+rVV10 with zero-point terms was off by 0.18 eV on average (8%), and missed our mark on the changes between like reactions (0.28 eV off, or about 100% of their mean size). On those molecules ωB97M-V (7%) and CCSD(T) (5%) met our marks. The highest step of one atom's removal didn't predict the measured activation energies of eight whole etches of Si and SiO₂, and missed our mark. Three of those, all by halogens or their atoms, had a stage for which no path to a stable product was found, and the other five were off by 0.8 eV on average (about 80%). These checks, and any counts of repeated searches, are from calculations in our DFT code, another code. The quickest 26 of 28 steps that were searched afresh in both codes had the same sort of outcome, though in one a search found only a part of the path. Their r²SCAN+rVV10 barriers and other energies differed by a mean 0.018 eV (under 2%), and by at most 0.05 eV but for two reaction energies (0.13 and 0.28 eV), whose searches probably found different products. The other 2 weren't compared. RPBE has no dispersion term, so can put a state that dispersion binds, as it does a large adsorbed molecule, far too high. The methods' agreement is therefore also counted without it. A value “on a cluster” is a hybrid's on the slab, corrected to the named method on a cluster that is cut from it, and so isn't independent of that hybrid's."}], "members": [{"member": "to *Ge (a back bond)", "r²SCAN+rVV10": -0.45, "HSE06-D3(BJ)": -0.38, "rev-vdW-DF2": -0.4, "RPBE": 0.2}, {"member": "to *GeH (a dimer bond)", "note": "Its own record lists a doubt. In its adsorbed complex a proton is shared or has passed to a base.", "r²SCAN+rVV10": -0.87, "HSE06-D3(BJ)": -0.86, "rev-vdW-DF2": -0.81, "RPBE": -0.18, "ωB97M-V on a cluster": -0.87}], "agreement": {"margin": 0.03, "all methods but RPBE and ωB97M-V on a cluster": {"on_each_member's_sign": {"agree": 2, "disagree": 0}, "on_each_pair's_order": {"agree": 1, "disagree": 0}}, "all methods": {"on_each_member's_sign": {"agree": 1, "disagree": 1}, "on_each_pair's_order": {"agree": 1, "disagree": 0}}, "HSE06-D3(BJ) against r²SCAN+rVV10": {"on_each_member's_sign": {"agree": 2, "disagree": 0}, "on_each_pair's_order": {"agree": 1, "disagree": 0}, "mean_difference": 0.04, "mean_absolute_difference_as_percent_of_the_mean_size": 6.1, "mean_absolute_difference_in_changes_between_members_as_percent_of_their_mean_size": 14.3}, "rev-vdW-DF2 against r²SCAN+rVV10": {"on_each_member's_sign": {"agree": 2, "disagree": 0}, "on_each_pair's_order": {"agree": 1, "disagree": 0}, "mean_difference": 0.055, "mean_absolute_difference_as_percent_of_the_mean_size": 8.3, "mean_absolute_difference_in_changes_between_members_as_percent_of_their_mean_size": 2.4}, "RPBE against r²SCAN+rVV10": {"on_each_member's_sign": {"agree": 1, "disagree": 1}, "on_each_pair's_order": {"agree": 1, "disagree": 0}, "mean_difference": 0.67, "mean_absolute_difference_as_percent_of_the_mean_size": 101.5, "mean_absolute_difference_in_changes_between_members_as_percent_of_their_mean_size": 9.5}}}]}